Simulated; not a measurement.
{"formula": "Dy(OH)2Br", "space_group": "P2_1/m", "property": "band gap", "method": {"name": "HSE06, without phonons or spin–orbit coupling", "program": "our DFT code", "known_error": "In our tests on crystals other than halides to which it gave 4 to 6 eV, HSE06 missed 14 measured band gaps by 0.4 eV on average, nearly always too narrow, and 28 edges of absorption by as much, either way."}, "notes": ["Real 4f levels can lie within the gap, and absorb light below it.", "The remaining notes are on the crystal's structure and ground state.", "Dy is calculated as trivalent, with its 4f electrons held in the core, so their moment and levels are left out. Its PAW file is pslibrary's, regenerated with an added f projector that was set by agreement with VASP."], "values": {"band_gap_eV": 5.2, "gap_type": "direct", "valence_top_at": "Γ", "conduction_bottom_at": "Γ", "least_direct_gap_eV": 5.2}, "structure": {"cell": {"a": 6.173, "b": 3.674, "c": 6.871, "beta": 107.56}, "sites": [["Dy", "2e", 0.2118, 0.25, 0.392], ["O", "2e", 0.0508, 0.25, 0.6551], ["O", "2e", 0.605, 0.25, 0.4179], ["H", "2e", 0.1503, 0.25, 0.7946], ["H", "2e", 0.6203, 0.25, 0.2816], ["Br", "2e", 0.7268, 0.25, 0.9309]], "relaxed_in": "r²SCAN+rVV10", "starting_structure": "a calculated one, made by putting other elements into a structure from the Materials Project or the Crystallography Open Database and relaxing it with the learned potential PET-OMat"}, "ground_state": {"method": "r²SCAN+rVV10", "program": "our DFT code", "energy_above_hull_meV_per_atom": 0, "band_gap_eV": 4.38, "magnetic_order_without_4f_moments": "none"}, "run_times": {"this_property": ["Our DFT code, HSE06 single point with band energies (12 atoms, 45 k-points, bands at 2 k-points): 32 s on 16 vCPUs (Intel Xeon)."]}}